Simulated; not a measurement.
{"formula": "CuNb3O8", "space_group": "P2_1/c", "property": "relaxed structure and ground state", "method": {"name": "LAK", "program": "VASP 6.6.1", "in_general": "The crystal is relaxed with density functional theory in VASP, a plane-wave PAW code, using LAK, a meta-GGA functional, with spin. DFT starts from a learned potential's guess (PET-MAD or PET-OMat) where that lies near the starting structure, and from the starting structure too where the guess goes far. A few collinear magnetic orders are tried wherever a moment survives, and the relaxation keeps the starting symmetry unless such an order lowers it. All this is at 0 K, for perfectly ordered crystals, without zero-point energy, spin–orbit coupling, a Hubbard U or long-range dispersion forces. VASP gives the energies, forces and stresses, and our own optimiser moves the atoms and the cell, with the stress corrected for the finite cutoff."}, "values": {"volume_Å3_per_atom": 12.0, "density_g_per_cm3": 5.42, "formation_energy_eV_per_atom": -2.665, "band_gap_eV": 0.9, "least_direct_gap_eV": 0.95, "magnetic_order": "none"}, "structure": {"cell": {"a": 7.639, "b": 5.079, "c": 15.521, "beta": 106.95}, "sites": [["Cu", "4e", 0.2287, 0.2415, 0.0758], ["Nb", "4e", 0.0213, 0.7404, 0.1666], ["Nb", "4e", 0.2517, 0.7458, 0.4258], ["Nb", "4e", 0.4879, 0.2321, 0.3314], ["O", "4e", -0.0022, 0.059, 0.0991], ["O", "4e", 0.0839, 0.5846, 0.7834], ["O", "4e", 0.1462, 0.0644, 0.4504], ["O", "4e", 0.2344, 0.6002, 0.155], ["O", "4e", 0.2828, 0.0807, 0.8449], ["O", "4e", 0.35, 0.6033, 0.5385], ["O", "4e", 0.4159, 0.0686, 0.2201], ["O", "4e", 0.4577, 0.5747, 0.8996]], "relaxed_in": "LAK", "starting_structure": "a calculated one from the Materials Project", "before_relaxation": {"space_group": "P2_1/c", "cell": {"a": 7.662, "b": 5.101, "c": 15.563, "beta": 107.17}, "sites": [["Cu", "4e", 0.2339, 0.2418, 0.0778], ["Nb", "4e", 0.0171, 0.7404, 0.1649], ["Nb", "4e", 0.2486, 0.7458, 0.4241], ["Nb", "4e", 0.492, 0.2355, 0.3327], ["O", "4e", 0.0027, 0.067, 0.0993], ["O", "4e", 0.0844, 0.585, 0.784], ["O", "4e", 0.1484, 0.0722, 0.4522], ["O", "4e", 0.2338, 0.5978, 0.1534], ["O", "4e", 0.2803, 0.0804, 0.8453], ["O", "4e", 0.348, 0.5996, 0.5389], ["O", "4e", 0.4165, 0.0695, 0.2192], ["O", "4e", 0.4578, 0.5749, 0.9]]}}, "notes_on_the_results": {"notes": ["Relaxed CuNb₃O₈: space group P2_1/c, 48 atoms in the primitive cell, 12.00 Å³ per atom, 5.42 g/cm³", "Neighbours: Cu has 6 O at 2.11 to 2.49 Å [CuO₆ octahedron, uneven bonds, angles 73 to 109°]. Nb1 has 6 O (5 at 1.83 to 2.09 and 1 at 2.45 Å) [NbO₆ octahedron, uneven bonds, angles 73 to 107°]. Nb2 and Nb3 have 6 O at 1.84 to 2.37 Å [NbO₆ octahedron, uneven bonds, angles 74 to 107°]. O1 and O3 have 2 Nb at 1.90 to 2.09 Å and 1 Cu at 2.11 Å. O2 has 3 Nb (1 at 1.95, 1 at 2.08 and 1 at 2.37 Å, the nearest two 134° apart). O4 and O6 have 2 Nb (1 at 1.83 to 1.84 and 1 at 2.17 to 2.20 Å) and 1 Cu at 2.14 to 2.19 Å. O5 has 3 Nb (1 at 1.90, 1 at 2.13 and 1 at 2.45 Å, the nearest two 134° apart). O7 has 2 Nb at 1.85 and 2.11 Å (133° apart) and 1 Cu at 2.44 Å. O8 has 2 Nb at 1.93 and 1.96 Å (136° apart) and 1 Cu at 2.49 Å. The shortest Nb–Nb distance is 3.31 Å and Cu–Nb 3.34 Å.", "Formation energy: −2.665 eV per atom, from fcc Cu (space group Fm-3m), bcc Nb (space group Im-3m) and O₂ molecules.", "Magnetism: no moments. No lower state came from starting with parallel or opposed spins.", "Band gap (LAK): 0.90 eV, indirect, from the zone-boundary point k = (0.5, 0.5, −0.5) to a point near k = (0, 0.26, 0). The least direct gap is 0.95 eV, at a point near k = (0, 0.36, 0). Here k is in the reciprocal axes of the conventional cell."]}, "run_times": {"this_calculation": ["The learned potential PET-MAD, first guess at the structure, which DFT may not use (48 atoms): 20 s on 4 vCPUs (Intel Xeon).", "VASP, LAK single point, 5 runs (48 atoms): from 11 min (18 k-points, light settings) to 64 min (48 k-points) on 16 vCPUs (AMD EPYC), summing to 2.4 h.", "The learned potential PET-OMat, finite-difference Hessian to precondition DFT's relaxation (48 atoms): 25 s on 4 vCPUs (AMD EPYC).", "VASP, LAK relaxation (48 atoms, 18 k-points, 12 steps): 5.4 h on 16 vCPUs (AMD EPYC).", "VASP, LAK single point with band energies (48 atoms, 36 k-points, bands at 172 k-points): 2.5 h on 16 vCPUs (AMD EPYC).", "Together these used 164 vCPU-hours."]}}